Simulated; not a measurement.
{"formula": "CoRhTe4", "space_group": "P2_1/c", "property": "relaxed structure and formation energy", "method": {"name": "r²SCAN", "program": "dft", "known_error": "On magnetic metals in our tests, it missed measured formation enthalpies by 0.08 eV per atom and volumes by 2% on average. Its competing phases and elements may have used any of our builds. Put on one zero, their energies agreed within 0.13 meV per atom in nine of ten, but about one magnetic run in fifty ended in another state."}, "notes": ["A learned potential took the relaxation's first steps, and DFT finished it. No distortion of lower symmetry was looked for, except any that an order of spins or orbitals brings, so the crystal may be unstable against one.", "The values with spin–orbit coupling rest on a further run, with no atom moved and the spins started along c. All the others leave it out.", "The hull is built from a list of measured and predicted phases of these elements, in the same method. Most of those were relaxed by a learned potential and then loosely by DFT, which in a few left the potential's cell as it was.", "In our tests the cohesive energies of 22 transition metals missed by 0.4 eV per atom on average, and a compound carries its elements' errors in proportion.", "The states at the Fermi level are averaged over about 0.1 eV.", "A label such as Te1 counts that element's sites, in the structure's order.", "The formation energy is relative to ferromagnetic fcc Co (lower in r²SCAN than its usual form), fcc Rh and trigonal Te.", "Our list of phases has no other structure of this formula, so none was compared.", "r²SCAN can give a metal moments that are too large, or that the real one lacks, and can choose the wrong order."], "structure": {"cell": {"a": 6.487, "b": 6.464, "c": 6.459, "beta": 90.29}, "sites": [["Co", "2a", 0, 0, 0], ["Rh", "2d", 0.5, 0, 0.5], ["Te", "4e", 0.125, 0.1271, 0.3716], ["Te", "4e", 0.3704, 0.628, 0.3721]], "relaxed_in": "r²SCAN", "before_relaxation": {"source": "a guess, made by putting other elements into another crystal's structure, and relaxing or resizing it with learned potentials", "space_group": "P2_1/c", "cell": {"a": 6.463, "b": 6.455, "c": 6.454, "beta": 90.06}, "sites": [["Co", "2a", 0, 0, 0], ["Rh", "2d", 0.5, 0, 0.5], ["Te", "4e", 0.1261, 0.1301, 0.3701], ["Te", "4e", 0.3675, 0.6278, 0.3721]]}}, "values": {"formation_energy_eV_per_atom": -0.305, "energy_above_hull_meV_per_atom": 13, "cohesive_energy_eV_per_atom": 3.51, "band_gap_eV": 0.0, "states_at_fermi_level_per_eV_per_atom": 0.18, "unenhanced_sommerfeld_coefficient_mJ_per_K2_per_mol_of_atoms": 0.44, "density_g_per_cm3": 8.24, "volume_Å3_per_atom": 22.57, "magnetic_order": "ferromagnetic", "kind_of_order_is_decided_in_this_method": true, "net_moment_μB_per_formula_unit": 1.87, "formation_energy_with_spin_orbit_eV_per_atom": -0.296, "band_gap_with_spin_orbit_eV": 0.0, "states_at_fermi_level_with_spin_orbit_per_eV_per_atom": 0.19, "dimensions_of_bonding": 3, "is_polar": false, "nearest_neighbours_Å": {"Co–Te": 2.66, "Rh–Te": 2.68}, "neighbours": {"Co": "6 Te (2 at 2.66 and 4 at 2.68 Å) [CoTe₆ octahedron, angles 84 to 96°]", "Rh": "6 Te (4 at 2.68 and 2 at 2.69 Å) [RhTe₆ octahedron, angles 84 to 96°]", "Te1": "2 Co at 2.66 and 2.68 Å, 1 Rh at 2.69 Å and 1 Te at 2.85 Å", "Te2": "1 Co at 2.68 Å, 2 Rh at 2.68 Å and 1 Te at 2.88 Å"}, "lowest_mixture_of_other_formulas": [{"formula": "CoTe2", "space_group": "Pnnm", "share_of_atoms": 0.5, "formation_energy_eV_per_atom": -0.167, "structure_is_from": "the Materials Project"}, {"formula": "RhTe2", "space_group": "C2/m", "share_of_atoms": 0.5, "formation_energy_eV_per_atom": -0.469, "structure_is_by_analogy": true}], "energy_above_that_mixture_meV_per_atom": 13}, "notes_on_the_results": {"notes": ["Through its 6 Te, Co shares corners with 4 Co (Co–Te–Co 118°) and 8 Rh. Through its 6 Te, Rh shares corners with 8 Co and 4 Rh (Rh–Te–Rh 117°).", "The RhTe₂ in the mixture lies 37 meV per atom below a measured form, which is in space group Pa-3 (COD 4124648).", "The relaxed crystal is itself among the listed phases, one built by analogy with a form of CoRhS₄.", "Its electrons could fill whole bands, but these overlap the next by at least 0.81 eV."]}, "run_times": {"relaxation_and_ground_state": ["The learned potential PET-OMat, first guess at the structure, which DFT may not use (12 atoms): 7 s on 4 vCPUs (AMD EPYC).", "r²SCAN single point (12 atoms, 36 k-points, spin-polarised): 20 s on 4 vCPUs (Intel Xeon).", "r²SCAN single point, 24 runs: from 9 s (12 atoms, 180 k-points, spin-polarised, light settings) to 1.8 min (24 atoms, 96 k-points, spin-polarised, light settings) on 16 vCPUs, summing to 14 min.", "r²SCAN relaxation (12 atoms, 150 k-points, spin-polarised, 6 steps): 20 s on 16 vCPUs (AMD EPYC).", "r²SCAN single point with band energies (12 atoms, 320 k-points, bands at 232 k-points, spin-polarised): 72 s on 16 vCPUs (Intel Xeon).", "r²SCAN single point with density of states (12 atoms, 90 k-points, 720-point k-mesh for the density of states, spin-polarised): 44 s on 16 vCPUs (Intel Xeon).", "r²SCAN+SOC single point with density of states (12 atoms, 90 k-points, 720-point k-mesh for the density of states): 67 s on 16 vCPUs (AMD EPYC).", "Together these used 4.6 vCPU-hours."]}}